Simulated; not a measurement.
{"formula": "CaAgRhF6", "space_group": "P4_2nm", "property": "elastic stiffness", "method": {"name": "r²SCAN, from the stresses under small strains with the atoms relaxed, at 0 K", "program": "dft", "known_error": "In our tests of r²SCAN on semiconductors and insulators without moments, the bulk modulus was typically 6% from the measured one (167 crystals), and the shear modulus 4%, mostly too high (57)."}, "notes": ["The remaining notes are on the crystal's structure and ground state.", "r²SCAN puts Cu's and Ag's filled d levels too high, so such a compound's gap is typically 1 to 2 eV too narrow, and can close."], "caution": "Some of these results are doubtful; see the notes after them.", "values": {"bulk_modulus_GPa": null, "shear_modulus_GPa": null, "young_modulus_GPa": null, "poisson_ratio": null, "elastically_stable": null, "elastic_constants_GPa": null, "density_g_per_cm3": 4.52}, "structure": {"cell": {"a": 5.111, "c": 10.268}, "sites": [["Ag", "2a", 0, 0, 0], ["Ca", "2a", 0, 0, 0.3274], ["Rh", "2a", 0, 0, 0.664], ["F", "4c", 0.1767, 0.1767, 0.5151], ["F", "4c", 0.1895, 0.1895, 0.805], ["F", "4c", 0.2251, 0.2251, 0.1721]], "relaxed_in": "r²SCAN", "starting_structure": "a calculated one from the Alexandria database"}, "ground_state": {"method": "r²SCAN", "program": "dft", "energy_above_hull_meV_per_atom": 38, "magnetic_order": "none"}, "notes_on_the_results": {"notes": ["A strain of about 1% moves atoms by up to 0.19 Å, too far for the stresses to be taken as linear in it, so there are no reliable elastic constants. The crystal is very soft along that motion, or unstable. Atoms of the site F2, counting that element's sites in the structure's order, move furthest, one of them roughly along [1−10], under the strain ε₂ = −1%, ε₅ = +1.5% (x along a and y in the plane of a and b).", "A linear fit to the stresses all the same gives, in GPa, C₁₁ = 50.5, C₁₂ = 43.5, C₁₃ = 58.2, C₃₃ = 127, C₄₄ = 10.2, C₆₆ = 55.7 (atoms relaxed under strains of about 1%, x along a and y in the plane of a and b). Hill's mean of those gives a bulk modulus of 52.8 GPa and a shear modulus of 14.2 GPa. These numbers may be far off, and don't count as results."]}, "run_times": {"this_property": ["r²SCAN relaxation in a fixed cell for the elastic constants, 4 runs (18 atoms, 64 k-points): from 21 s (4 steps) to 33 s (7 steps) on 16 vCPUs (AMD EPYC), summing to 1.7 min."]}}